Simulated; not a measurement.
{"formula": "Bi2O2Te", "space_group": "I4/mmm", "property": "phonon-limited carrier mobility", "of": {"carriers": "holes"}, "method": {"name": "An attempt at the Boltzmann equation with all phonons and electron–phonon matrix elements in PBEsol at the structure given", "program": "ABINIT 10.8.3"}, "notes": ["The remaining notes are on the crystal's structure and ground state.", "Without spin–orbit coupling, the gap in r²SCAN of a compound of Pb, Bi or Po can be far wider than the real one, as it is in PbTe and Bi₂Te₃.", "With spin–orbit coupling a gap in r²SCAN is usually too narrow, so it needn't be nearer the real one than the gap without."], "caution": "Some of these results are doubtful; see the notes after them.", "structure": {"cell": {"a": 3.989, "c": 12.79}, "sites": [["Bi", "4e", 0, 0, 0.3458], ["O", "4d", 0, 0.5, 0.25], ["Te", "2a", 0, 0, 0]], "relaxed_in": "r²SCAN", "starting_structure": "a calculated one from the Materials Project"}, "values": {"drift_mobility_300K_cm2_per_V_s": null}, "ground_state": {"method": "r²SCAN", "program": "our DFT code", "energy_above_hull_meV_per_atom": 0, "magnetic_order": "none"}, "notes_on_the_results": {"notes": ["No value is given, since we calculate the scattering in PBEsol, in which this crystal's valence and conduction bands overlap or lie under 0.1 eV apart, or else meet once spin–orbit coupling is added."], "on_the_method": {"known_error": "It leaves out defects, dopants, polarons and two-phonon scattering, and our tests, in which ten mobilities came out 0.7 to 3.2 times those measured, had no run that failed a check, as this one did."}}, "run_times": {"this_property": ["ABINIT, PBEsol search for band valleys with its ground state (5 atoms): 3.8 min on 32 vCPUs (Intel Xeon)."]}}